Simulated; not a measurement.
{"formula": "MgCuSn", "space_group": "F-43m", "property": "phonon-limited electrical resistivity", "method": {"name": "Harmonic phonons and their coupling to the electrons by linear response in PBEsol, with spin–orbit coupling, and then the Boltzmann equation, whose result our own script scales to the converged plasma energy", "program": "our DFT code", "known_error": "In our tests on 16 heavy metals it gave 0.6 to 1.3 times the measured resistivities, and typically 0.85 times."}, "notes": ["The mesh of phonons stands for a supercell 13 Å wide. The electrons' smearing of 0.4 eV, with which the phonons were calculated, can hide a weak charge-density wave. For the sums over the Fermi surface, the phonons and their coupling were interpolated onto a much denser mesh.", "The wire is a square one along an edge of the cubic cell, whose walls scatter every electron diffusely. Wires in other directions may differ: in our two tests on cubic metals, they gave up to 7% more in NiAl, and about twice as much in ReO₃.", "In our tests on 19 superconductors, which were without spin–orbit coupling, λ in PBEsol missed the value inferred from experiment by a factor of 1.4 on average.", "It's in PBEsol since we don't run r²SCAN's linear response with spin–orbit coupling."], "caution": "Some of these results are doubtful; see the notes after them.", "structure": {"cell": {"a": 6.178}, "sites": [["Mg", "4a", 0, 0, 0], ["Cu", "4c", 0.25, 0.25, 0.25], ["Sn", "4b", 0.5, 0.5, 0.5]], "relaxed_in": "r²SCAN", "starting_structure": "a calculated one from the Materials Project"}, "values": {"resistivity_300K_microohm_cm": 5.8, "resistivity_rise_300K_percent_per_K": 0.36, "resistivity_77K_microohm_cm": 0.93, "resistivity_of_8nm_wire_along_best_of_three_axes_300K_microohm_cm": 18, "current_weighted_mean_free_path_300K_nm": 19, "drude_lifetime_300K_fs": 18, "electronic_thermal_conductivity_by_wiedemann_franz_300K_W_per_m_K": 130, "plasma_energy_eV": 6.9, "root_mean_square_fermi_speed_1e6_m_per_s": 1.02, "states_of_both_spins_at_fermi_level_per_eV_per_atom": 0.34, "electron_phonon_coupling_lambda": 0.26, "transport_electron_phonon_coupling": 0.24, "phonon_energy_below_which_half_of_the_transport_coupling_lies_meV": 17, "phonon_energy_below_which_half_of_the_resistivity_at_77K_lies_meV": 14}, "ground_state": {"method": "r²SCAN", "program": "our DFT code", "energy_above_hull_meV_per_atom": 0, "magnetic_order": "none"}, "repeats": [{"of": "the Boltzmann equation for a metal", "report": ["Resistivity: ABINIT couldn't repeat it. The repeat isn't set up for spin–orbit coupling."]}], "notes_on_the_results": {"notes": ["The values aren't for the structure given, but for the one to which it relaxes again in PBEsol without spin–orbit coupling, where its volume is 1.2% smaller.", "In μΩ cm, the resistivity is 1207 times the transport coupling, λ_tr, over the square of the plasma energy in eV, times 0.96 for how fully 300 K excites the phonons, and times 1.00 for the rest: the current favours the states that scatter least, and the bands change within kT of the Fermi level. The rise with temperature and the value at 77 K are by Ziman's formula, which at 77 K lay 10 to 80% above the full Boltzmann equation in our tests.", "The mean free path isn't scaled to the converged plasma energy, and its convergence with the mesh for the Fermi surface wasn't checked. With an eighth of the points on the mesh for the Fermi surface, the resistivity comes out 2% lower, and the wire's differs by 1%. The full mesh's density of states is within 3% of the converged one. The phonons' own mesh wasn't refined. The phonons were calculated directly at none of the wavevectors that would double the primitive cell, so an instability there could be missed.", "The remaining notes are on the crystal's structure and ground state.", "Learned potentials relaxed some other structures of this formula and put them higher, and DFT didn't calculate them, so one may still be lower."]}, "run_times": {"this_property": ["Our DFT code, PBEsol single point (3 atoms, 6×6×6 k-mesh): 3 s on 4 vCPUs (AMD EPYC).", "Our DFT code, PBEsol relaxation, 2 runs (3 atoms, 4 steps): 6 s (9×9×9 k-mesh) and 9 s (15×15×15 k-mesh) on 4 vCPUs (AMD EPYC).", "Our DFT code, PBEsol+SOC DFPT electron–phonon coupling with its ground state, Boltzmann resistivity and Eliashberg equations (3 atoms, 9×9×9 k-mesh, 3×3×3 q-mesh, 22×22×22 fine k- and q-mesh): 7.6 min on 60 vCPUs (Intel Xeon).", "Together these used 7.6 vCPU-hours."]}}